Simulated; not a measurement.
{"formula": "Na2SnSiS4", "space_group": "Pmn2_1", "property": "effective masses", "method": {"name": "r²SCAN+rVV10 without spin–orbit coupling or phonons, as the bare bands' conductivity masses, averaged over each edge's carriers at 300 K", "program": "The DFT code and BoltzTraP2 26.3.1", "known_error": "In our tests against HSE06 with spin–orbit coupling, r²SCAN's mean masses were 8% off for the electrons of 12 semiconductors and 13% off for the holes of nine, which were mostly too light."}, "notes": ["A carrier's mass is the harmonic mean over directions.", "The distance to the next band is the least at one k-point, among the states within 0.1 eV of the edge.", "Spin–orbit coupling on its heavy atoms can change the masses markedly.", "Spin–orbit coupling splits a degenerate valence top, and can make the holes' density-of-states mass lighter.", "Coordinates of k are in the reciprocal axes of the conventional cell.", "The remaining notes are on the crystal's structure and ground state.", "The gap in r²SCAN+rVV10 is typically 20 to 30% too narrow, by our tests."], "structure": {"cell": {"a": 9.347, "b": 7.005, "c": 5.858}, "sites": [["Na", "4b", 0.2399, 0.1793, 0], ["Sn", "2a", 0, 0.7337, 0.014], ["Si", "2a", 0, 0.3557, 0.5624], ["S", "2a", 0, 0.3843, 0.9288], ["S", "2a", 0, 0.6483, 0.4495], ["S", "4b", 0.1895, 0.2064, 0.4769]], "relaxed_in": "r²SCAN+rVV10", "starting_structure": "a calculated one from the Alexandria database"}, "values": {"electron_mass_mₑ": 0.53, "electron_masses_by_direction_mₑ": {"along b": 0.34, "along a": 0.69, "along c": 0.8}, "electron_density_of_states_mass_mₑ": 0.58, "effective_density_of_conduction_states_at_300_K_per_cm3": 1.1e+19, "conduction_bottom_at": "zone-boundary point k = (0, 0.5, 0)", "distance_to_the_next_conduction_band_eV": 0.77, "hole_mass_mₑ": 0.58, "hole_masses_by_direction_mₑ": {"along a": 0.22, "along b": 2.1, "along c": 17}, "hole_density_of_states_mass_mₑ": 3.1, "effective_density_of_valence_states_at_300_K_per_cm3": 1.4e+20, "valence_top_at": "zone-boundary point k = (0.5, 0.5, 0.5)", "distance_to_the_next_valence_band_eV": 0.0}, "ground_state": {"method": "r²SCAN+rVV10", "program": "dft", "energy_above_hull_meV_per_atom": 47, "magnetic_order": "none"}, "notes_on_the_results": {"notes": ["Two bands meet at the valence top, to within 5 meV."]}, "run_times": {"this_property": ["r²SCAN+rVV10 single point with band energies, 6 runs (16 atoms, 24 k-points): from 9 s (bands at 36 k-points) to 46 s (bands at 320 k-points) on 16 vCPUs (Intel Xeon), summing to 2.5 min.", "r²SCAN+rVV10 single point with band energies (16 atoms, 24 k-points, bands at 1 k-point): 17 s on 4 vCPUs (Intel Xeon).", "BoltzTraP2, band interpolation and Boltzmann transport (16 atoms, 4 bands, 713 irreducible k-points): 14 s on 4 vCPUs (Intel Xeon).", "Together these used 43 vCPU-minutes."]}}